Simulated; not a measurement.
{"formula": "ScGa7N8", "space_group": "Cm", "property": "band gap", "method": {"name": "HSE06, without phonons or spin–orbit coupling, but for the values that name the coupling", "program": "dft", "known_error": "In our tests on 150 semiconductors to which it gave 1 to 4 eV, HSE06 missed the measured gap by 0.3 eV on average, and was up to about 1 eV too narrow in ionic ones."}, "notes": ["Whether the gap is direct is left open, since the calculated cell is nearly 4 copies of a smaller one, whose bands it folds together."], "values": {"band_gap_eV": 3.38, "gap_type": null, "least_direct_gap_eV": null, "band_gap_with_spin_orbit_eV": 3.38}, "structure": {"cell": {"a": 10.434, "b": 6.445, "c": 7.64, "beta": 133}, "sites": [["Sc", "2a", 0, 0, 0], ["Ga", "2a", 0.0884, 0, 0.6671], ["Ga", "2a", 0.504, 0, 0.0043], ["Ga", "2a", 0.5812, 0, 0.6645], ["Ga", "4b", 0.2518, 0.2526, 0.5012], ["Ga", "4b", 0.338, 0.248, 0.1709], ["N", "2a", 0.1984, 0, 0.9997], ["N", "2a", 0.2771, 0, 0.6679], ["N", "2a", 0.6937, 0, 0.0023], ["N", "2a", 0.7623, 0, 0.6538], ["N", "4b", 0.027, 0.2599, 0.1763], ["N", "4b", 0.4406, 0.2518, 0.5021]], "relaxed_in": "r²SCAN", "starting_structure": "an ordered model of a disordered alloy, made by putting other elements into a structure from the Materials Project or the Crystallography Open Database and relaxing it with the learned potential PET-OMat"}, "ground_state": {"method": "r²SCAN", "program": "dft", "energy_above_hull_meV_per_atom": 71, "band_gap_eV": 2.57, "magnetic_order": "none"}, "notes_on_the_results": {"notes": ["Spin–orbit coupling doesn't change the gap in r²SCAN on this structure, and so is taken not to change HSE06's."]}, "run_times": {"this_property": ["HSE06 single point with band energies (16 atoms, 45 k-points, bands at 5 k-points): 30 s on 16 vCPUs (AMD EPYC).", "r²SCAN+SOC single point with band energies (16 atoms, 45 k-points, with a search for the band edges over many further k-points): 44 s on 16 vCPUs (AMD EPYC).", "Together these used 20 vCPU-minutes.", "Of these, the runs added for a study of the band edges with spin–orbit coupling (methods run: r²SCAN+SOC) used 12 vCPU-minutes.", "A calculation may also rest on runs that weren't added for it."]}}